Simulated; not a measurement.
{"material": "amorphous B₅₇Al₄₃ oxide", "family": "silicate glasses and oxynitrides", "design": {"base": "B", "second": "Al", "second_percent": 43, "third": null, "third_percent": 0, "fourth": null, "fourth_percent": 0, "nitrogen": 0}, "nominal_atomic_percent": {"Al": 17.2, "B": 22.8, "O": 60.0}, "method": "One cell of this glass, which learned potentials quenched from the melt and DFT then relaxed. One cell's values scatter about the glass's. Springs kept the hot anions from pairing. So fast a quench leaves more disorder than a real glass has, and the composition may really crystallise or unmix. VASP then calculated the cells in r²SCAN+rVV10 at one k-point, without spin. A cell counts as relaxed if no force is over 0.15 eV/Å. A learned potential proposes how the ions follow a strain or a field, and directions in which it slides are pinned. That can leave one cell's modulus a fifth too high. The moduli are Voigt's averages, an upper bound. Neighbours are counted within 1.32 times the cation's usual distance to its three nearest anions, and their means are over the cations. The mean bond length averages each kind of bond's median. The formation energy is from the elements' crystals and molecules, whose runs had their own cutoff and k-meshes, with no correction. The electrons' responses are plain r²SCAN's. The spectrum is of independent electrons on a finer mesh, with the empty bands raised by HSE06's shift. Tauc's line is fitted where α is 30,000 to 200,000 per cm, and no gap is given where it ends well below the cells' lowest transitions. The index is at 633 nm, from ε∞ in a finite field, with that spectrum's dispersion.", "check_against_measurements": {"summary": "Against measurements on dense films and bulk glasses of oxides and oxynitrides, this method's mean error, and its root-mean-square error in a change, were: density 1% low and 5% (45 cases); Young's modulus 18% low and 21% (29 cases); index 1% high and 3% (34 cases); dielectric constant κ 3% low and 37% (76 cases); Tauc gap 13% low and 23% (31 cases, and 1 with no value). Over amorphous materials of all sorts, they were 1% high and 2% for 50 bond lengths, and 1% high and 13% for 53 coordination numbers. No formation energy or thermal conductivity was compared.", "properties": {"density": {"bar": "met", "least_change_taken_as_resolved": "12%"}, "Young's modulus": {"bar": "missed, with an error in a change of 21% (23% among films), against a bar of 11% and 64% for predicting no change", "least_change_taken_as_resolved": "26%"}, "refractive index": {"bar": "missed, with an error in a change of 4.1% among films, against a bar of 3.5% and 19% for predicting no change", "least_change_taken_as_resolved": "7%"}, "dielectric constant κ": {"bar": "missed, with an error in a change of 37% (45% among films), against a bar of 15% and 90% for predicting no change", "least_change_taken_as_resolved": "57%"}, "Tauc gap": {"bar": "missed, with an error in a change of 23%, against a bar of 9% and 39% for predicting no change", "least_change_taken_as_resolved": "26%"}, "mean bond length": {"bar": "missed, with an error in a change of 2.7% among films, against a bar of 2% and 22% for predicting no change", "least_change_taken_as_resolved": "4%"}, "mean coordination number": {"bar": "missed, with an error in a change of 13% (15% among films), against a bar of 10% and 69% for predicting no change", "least_change_taken_as_resolved": "17%"}}}, "atoms_in_the_cell": {"Al": 18, "B": 22, "O": 60}, "density_g_per_cm3": 2.554, "youngs_modulus_gpa": 97.245, "mean_coordination": 3.85, "mean_bond_length_angstrom": 1.636, "formation_energy_ev_per_atom": -2.823, "static_dielectric_constant": 5.614, "refractive_index": 1.575, "tauc_gap_ev": 7.214, "bulk_modulus_gpa": 68.558, "shear_modulus_gpa": 38.479, "electronic_dielectric_constant": 2.451, "hse06_gap_between_levels_at_gamma_ev": 6.62, "failures": [], "structure_from_the_learned_potential": {"cubic_cell_side_angstrom": 10.318, "positions_angstrom": {"Al": [[10.198, 6.95, 7.48], [0.14, 3.336, 4.343], [4.42, 9.226, 7.8], [9.731, 6.197, 4.442], [3.844, 5.739, 0.493], [7.302, 7.637, 3.949], [6.49, 2.538, 5.302], [7.827, 6.06, 8.649], [2.924, 10.23, 2.929], [3.581, 7.136, 4.193], [0.53, 0.692, 5.196], [6.754, 4.754, 0.609], [5.849, 10.12, 1.456], [2.27, 7.784, 8.889], [2.323, 4.827, 2.913], [9.437, 3.894, 6.756], [0.181, 2.339, 8.76], [3.93, 2.677, 1.095]], "B": [[0.085, 5.697, 2.171], [5.694, 1.202, 7.85], [4.773, 4.542, 4.623], [4.896, 6.417, 8.516], [7.264, 0.386, 3.535], [9.456, 8.287, 9.22], [2.417, 6.049, 6.626], [2.179, 3.668, 7.245], [1.771, 0.037, 7.733], [3.67, 2.496, 8.741], [1.865, 2.065, 2.855], [6.063, 7.389, 1.345], [8.552, 4.088, 2.669], [9.037, 7.117, 0.663], [0.524, 3.246, 1.085], [7.817, 3.017, 9.004], [2.757, 7.914, 1.451], [5.478, 9.134, 3.94], [7.01, 5.181, 5.419], [9.698, 8.486, 5.013], [5.874, 2.195, 10.151], [2.945, 9.53, 5.58]], "O": [[10.154, 4.736, 5.345], [7.408, 4.028, 2.018], [6.186, 1.644, 6.727], [9.255, 3.062, 3.149], [6.807, 9.441, 4.267], [5.047, 2.172, 8.736], [8.104, 6.217, 0.146], [7.01, 7.357, 2.294], [3.236, 7.058, 2.412], [9.103, 7.926, 3.903], [9.206, 5.464, 7.648], [3.734, 5.253, 4.028], [3.104, 2.676, 7.506], [5.56, 8.521, 0.801], [7.327, 1.474, 4.257], [10.212, 2.225, 5.665], [3.007, 2.55, 9.884], [7.355, 0.19, 2.22], [1.655, 6.493, 7.731], [9.691, 9.768, 5.293], [3.223, 1.678, 2.427], [0.976, 6.023, 3.342], [2.685, 9.549, 8.397], [1.065, 2.172, 1.69], [1.792, 3.278, 3.692], [7.569, 3.966, 5.806], [9.125, 5.389, 2.872], [5.488, 3.429, 0.443], [2.72, 9.028, 4.331], [4.109, 7.59, 8.319], [8.833, 2.735, 8.076], [2.634, 4.709, 6.494], [3.35, 4.386, 1.512], [5.663, 5.371, 5.313], [0.466, 8.233, 8.805], [1.86, 10.24, 6.28], [2.874, 6.975, 5.796], [2.516, 9.215, 1.558], [0.884, 3.569, 7.666], [10.166, 6.785, 1.314], [4.198, 5.413, 9.117], [6.19, 6.456, 8.171], [5.248, 7.829, 4.251], [10.17, 3.087, 10.257], [4.152, 9.559, 6.122], [5.65, 10.256, 8.318], [0.85, 0.812, 8.265], [7.397, 4.301, 9.231], [7.203, 2.002, 9.681], [0.776, 4.546, 1.592], [10.253, 7.452, 5.782], [5.557, 6.128, 0.921], [4.798, 9.949, 3.065], [5.061, 3.24, 4.524], [2.687, 7.196, 0.218], [8.664, 7.742, 8.228], [5.212, 1.203, 0.646], [7.795, 6.242, 5.032], [9.032, 8.433, 0.168], [1.49, 0.88, 3.697]]}}, "structure_relaxed_by_dft": {"cubic_cell_side_angstrom": 10.305, "positions_angstrom": {"Al": [[10.181, 6.939, 7.483], [0.163, 3.354, 4.338], [4.423, 9.194, 7.785], [9.709, 6.204, 4.452], [3.844, 5.677, 0.431], [7.271, 7.623, 3.957], [6.501, 2.528, 5.307], [7.814, 6.041, 8.633], [2.909, 10.216, 2.915], [3.578, 7.13, 4.195], [0.526, 0.711, 5.191], [6.749, 4.744, 0.607], [5.834, 10.103, 1.448], [2.265, 7.767, 8.884], [2.335, 4.864, 2.898], [9.437, 3.876, 6.748], [0.192, 2.341, 8.77], [3.921, 2.665, 1.088]], "B": [[0.077, 5.717, 2.186], [5.727, 1.172, 7.842], [4.768, 4.539, 4.647], [4.893, 6.377, 8.46], [7.274, 0.396, 3.518], [9.426, 8.291, 9.217], [2.407, 6.041, 6.611], [2.185, 3.651, 7.217], [1.762, 0.037, 7.726], [3.673, 2.485, 8.709], [1.876, 2.081, 2.848], [6.043, 7.365, 1.335], [8.535, 4.08, 2.674], [8.993, 7.129, 0.682], [0.534, 3.274, 1.084], [7.815, 3.001, 8.993], [2.751, 7.879, 1.452], [5.471, 9.136, 3.943], [7.002, 5.184, 5.446], [9.668, 8.497, 5.013], [5.859, 2.179, 10.124], [2.937, 9.54, 5.568]], "O": [[10.141, 4.742, 5.346], [7.388, 4.019, 2.022], [6.244, 1.634, 6.737], [9.268, 3.065, 3.139], [6.804, 9.438, 4.263], [5.046, 2.14, 8.721], [8.081, 6.21, 0.145], [6.978, 7.311, 2.302], [3.196, 7.026, 2.434], [9.076, 7.923, 3.905], [9.199, 5.447, 7.647], [3.742, 5.252, 4.031], [3.119, 2.659, 7.463], [5.558, 8.506, 0.79], [7.337, 1.486, 4.24], [10.202, 2.248, 5.664], [3.003, 2.564, 9.85], [7.343, 0.184, 2.203], [1.648, 6.478, 7.725], [9.668, 9.784, 5.284], [3.231, 1.674, 2.427], [0.962, 6.038, 3.365], [2.684, 9.521, 8.373], [1.092, 2.199, 1.673], [1.809, 3.302, 3.687], [7.567, 3.963, 5.815], [9.099, 5.389, 2.886], [5.479, 3.425, 0.428], [2.717, 9.024, 4.322], [4.105, 7.56, 8.299], [8.836, 2.721, 8.07], [2.622, 4.701, 6.461], [3.349, 4.373, 1.503], [5.654, 5.377, 5.338], [0.461, 8.215, 8.823], [1.849, 10.244, 6.269], [2.866, 6.98, 5.792], [2.517, 9.186, 1.546], [0.899, 3.557, 7.665], [10.129, 6.809, 1.332], [4.186, 5.36, 9.042], [6.188, 6.426, 8.114], [5.24, 7.828, 4.259], [10.146, 3.113, 10.252], [4.145, 9.572, 6.117], [5.67, 10.207, 8.305], [0.845, 0.806, 8.275], [7.392, 4.288, 9.221], [7.198, 1.98, 9.663], [0.784, 4.577, 1.597], [10.226, 7.465, 5.793], [5.537, 6.109, 0.879], [4.791, 9.936, 3.049], [5.061, 3.233, 4.561], [2.699, 7.151, 0.214], [8.645, 7.729, 8.222], [5.191, 1.197, 0.646], [7.784, 6.251, 5.059], [8.973, 8.445, 0.174], [1.48, 0.893, 3.691]]}}, "run_times": ["melt and quench on the learned potential PET-MAD-S 1.6 (with VASP's single points, to correct its pressure), 6 runs (100 atoms): 2,994 to 6,622 s each on 4 vCPUs (AMD EPYC, Intel Xeon).", "r²SCAN+rVV10 relaxation in VASP, 6 runs (100 atoms): 191 to 1,300 s each on 16 vCPUs (AMD EPYC, Intel Xeon).", "r²SCAN response to a field in VASP, 4 runs (100 atoms): 450 to 1,286 s each on 16 vCPUs (AMD EPYC, Intel Xeon).", "r²SCAN+rVV10 force constants in VASP, 4 runs (100 atoms): 385 to 699 s each on 16 vCPUs (AMD EPYC, Intel Xeon).", "r²SCAN+rVV10 elastic constants in VASP, 5 runs (100 atoms): 540 to 715 s each on 16 vCPUs (AMD EPYC, Intel Xeon).", "HSE06 levels in VASP, 4 runs (100 atoms): 92 to 114 s each on 16 vCPUs (AMD EPYC, Intel Xeon).", "r²SCAN optical spectrum in VASP, 4 runs (100 atoms): 302 to 354 s each on 16 vCPUs (AMD EPYC, Intel Xeon).", "r²SCAN+rVV10 elastic constants in VASP, with no result: 636 s on 16 vCPUs (Intel Xeon)."]}